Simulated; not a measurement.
{"formula": "PdSe2S4Br2", "space_group": "P-1", "property": "Bader charges", "method": {"name": "r²SCAN+rVV10, with Bader's analysis of the density", "program": "our DFT code", "known_error": "In our tests on over 100 crystals, our DFT code's and VASP's mean charges of an element differed by 0.01 e in the median, and by about 0.3 e at most, in perchlorates, where our DFT code's match a calculation with all the electrons."}, "notes": ["A Bader charge is not an oxidation state: in a salt it's usually smaller, and in an alloy it also counts how the atoms share the space.", "Our own script averages the atoms' charges, and gives any maximum of the density on a bond between two like atoms of a non-metal or metalloid to those atoms.", "The remaining notes are on the crystal's structure and ground state.", "In our tests on compounds of Rh, Ir, Pd, Pt or Au with oxygen or a halogen, the gap in r²SCAN+rVV10 was typically 30 to 50% narrower than HSE06's, which may itself be too wide."], "structure": {"cell": {"a": 4.314, "b": 7.426, "c": 7.939, "alpha": 64.62, "beta": 83.17, "gamma": 84.92}, "sites": [["Pd", "1a", 0, 0, 0], ["Se", "2i", 0.1887, 0.7357, 0.2769], ["S", "2i", 0.0403, 0.5208, 0.7395], ["S", "2i", 0.1242, 0.2409, 0.4818], ["Br", "2i", 0.3934, 0.8517, 0.8413]], "relaxed_in": "r²SCAN+rVV10", "starting_structure": "a calculated one from the Open Quantum Materials Database"}, "values": {"mean_charges_e": {"Pd": 0.36, "Se": 0.34, "S": -0.06, "Br": -0.39}, "mean_basin_volumes_Å3": {"Pd": 19.2, "Se": 21.9, "S": 24.8, "Br": 32.9}}, "ground_state": {"method": "r²SCAN+rVV10", "program": "our DFT code", "energy_above_hull_meV_per_atom": 35, "magnetic_order": "none"}, "run_times": {"this_property": ["Our DFT code, r²SCAN+rVV10 single point with Bader charges (9 atoms, 180 k-points): 16 s on 16 vCPUs (Intel Xeon)."]}}